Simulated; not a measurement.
{"formula": "Bi2MgTiO6", "space_group": "R3", "property": "Pockels effect", "method": {"name": "r²SCAN perturbation theory for χ⁽²⁾, the Raman tensors, the Born charges and the vibrations at Γ, in a clamped cell at 0 K and at low optical frequency", "program": "The DFT code, with our own scripts for combining those by Veithen, Gonze and Ghosez's formula", "known_error": "In our tests on ten bulk crystals with gaps over 1.5 eV in r²SCAN, a main entry was typically 16% from the measured one and 0.6 to 1.3 times it, but three or four times off against films of AlN and GaN, and other entries were rougher."}, "notes": ["r is in Voigt's notation, with x along a and z along c. Symmetry gives the entries that aren't listed, and all change sign in the inverted crystal.", "Each largest value is over all polarisations of the light and directions of the field. The field's sense, which isn't given, is the one that makes r positive, and its parts' signs follow that.", "A field E changes the refractive index n by −n³rE/2.", "Where a cation has a lone pair, as Pb, Bi and Sn can, r²SCAN can greatly overstate the polar distortion, as it did in PbTiO₃ and Sn₂P₂S₆.", "The tests that give the known error had no compound of Bi.", "The values leave out spin–orbit coupling.", "The remaining notes are on the crystal's structure and ground state.", "With spin–orbit coupling a gap in r²SCAN is usually too narrow, so it needn't be nearer the real one than the gap without."], "values": {"largest_r_pm_per_V": 13.5, "largest_n3r_pm_per_V": 185, "largest_n3r_over_the_permittivity_along_the_field_pm_per_V": 6.26, "of_the_largest_r": {"light_polarised": "at θ = 48° from z and φ = 0° from x", "field": "at θ = 45° from z and φ = −34° from x", "electrons_part_pm_per_V": 1.19, "ions_part_pm_per_V": 12.3, "clamped_permittivity_along_the_field": 36.3, "vibrations_that_give_most": [{"frequency_cm-1": 164, "part_pm_per_V": 3.81, "kinetic_energy": "66% on O and 18% on Bi"}, {"frequency_cm-1": 137, "part_pm_per_V": 3.5, "kinetic_energy": "52% on O, 31% on Bi and 14% on Ti"}, {"frequency_cm-1": 79, "part_pm_per_V": 2.37, "kinetic_energy": "91% on Bi"}]}, "of_the_largest_n3r_over_the_permittivity": {"light_polarised": "at θ = 39° from z and φ = 1° from x", "field": "at θ = 14° from z and φ = −34° from x", "refractive_index": 2.369, "r_pm_per_V": 12.1, "electrons_part_pm_per_V": 1.16, "ions_part_pm_per_V": 10.9, "clamped_permittivity_along_the_field": 25.6, "vibrations_that_give_most": [{"frequency_cm-1": 164, "part_pm_per_V": 5.35, "kinetic_energy": "66% on O and 18% on Bi"}, {"frequency_cm-1": 326, "part_pm_per_V": 1.84, "kinetic_energy": "69% on Mg and 30% on O"}]}, "r_pm_per_V": {"r33": 11.8, "r13": 7.88, "r51": 5.47, "r11": 4.38, "r41": 3.73, "r22": 2.94}, "electrons_parts_pm_per_V": {"r33": 1.2, "r13": 0.74, "r51": 0.81, "r11": 0.25, "r41": 0.0, "r22": -0.17}, "ions_parts_pm_per_V": {"r33": 10.6, "r13": 7.13, "r51": 4.65, "r11": 4.13, "r41": 3.73, "r22": 3.11}, "refractive_indices_for_light_polarised": {"across c": 2.437, "along c": 2.329}}, "structure": {"cell": {"a": 5.589, "c": 13.98}, "sites": [["Bi", "3a", 0, 0, 0], ["Bi", "3a", 0, 0, 0.493], ["Mg", "3a", 0, 0, 0.7162], ["Ti", "3a", 0, 0, 0.2173], ["O", "9b", 0.1041, 0.3623, 0.7821], ["O", "9b", 0.1108, 0.7722, 0.2795]], "relaxed_in": "r²SCAN", "starting_structure": "a calculated one from the Materials Project"}, "ground_state": {"method": "r²SCAN", "program": "dft", "energy_above_hull_meV_per_atom": 14, "magnetic_order": "none"}, "notes_on_the_results": {"notes": ["The electrons' response keeps r²SCAN's own gap, which is about 3.4 eV on its k-mesh, though a mesh can miss the band edges. The cell is clamped, as above its acoustic resonances, so the part that a piezoelectric strain adds is left out.", "The product n³r is largest for about the same light and field as r.", "The remaining notes are on the crystal's structure and ground state.", "Without spin–orbit coupling, a wide gap in r²SCAN of an oxide of Bi is typically within about 10% of the measured edge of absorption."]}, "run_times": {"this_property": ["r²SCAN DFPT Raman tensors and χ⁽²⁾ with their ground state (10 atoms, 3×3×3 k-mesh, 6×6×6 k-mesh for the density and further k-points of its own for the field's response): 48 s on 16 vCPUs (Intel Xeon).", "r²SCAN DFPT Γ-point phonons, permittivity and Born charges with their ground state (10 atoms, 4×4×4 k-mesh, further k-points of its own for the field's response): 38 s on 4 vCPUs (Intel Xeon 6975P-C).", "Together these used 15 vCPU-minutes."]}}